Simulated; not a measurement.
{"film": "amorphous In–Ga oxide (In:Ga = 3:1)", "defect": "one added H", "method": "Plane-wave PAW DFT in VASP 6.6.1, with the potentials In_d, Ga_d_GW, Zn, O and H, at 450 eV, in a periodic amorphous cell of about 72 metal atoms, made self-consistent at the one k-point (¼, ¼, ¼). Each run begins with a rough one in PBEsol, which in a charged cell gives a BRMIX warning, as it starts from neutral atoms. Every run is a single point at a structure that r²SCAN relaxed in our DFT code, in a cell that a learned potential had quenched. A defect's structure is a minimum from a search about one site. It needn't be the lowest there, nor its charge the stable one. The cell has one defect for about 100 O, and a uniform background cancels any charge. Its O are matched to the perfect film's by the least movement, which also names any vacant site, and a distance from the defect is from the nearest of that site and its H. The O K edge is the absorption of X-rays by one O's 1s electron, in the dipole approximation, as the mean of three polarisations. The cell is made self-consistent, without spin, with a whole 1s electron or half of one taken from that O and from the cell, in the meta-GGA r²SCAN or LAK. With that density held, the empty levels are found at four special k-points. A line's energy is its level, plus the cost in total energy of the whole hole in the same functional, plus one constant for each method, which puts crystalline ZnO's highest peak at 537.6 eV, the median of seven published spectra, which span 1.1 eV. Lines are Gaussians, 1 eV wide at half height, and there are no vibrations or excitations of a second electron. Everything is for 528 to 548 eV. The edge is where the cross-section first reaches 0.25 Mb, the mean energy is weighted by it, and a peak is a maximum that stands out by 3% of the highest. An initial-state shift is the depth of r²SCAN's 1s level with no hole, less the mean in the perfect cell. For that, the levels of the half of the atoms that lie furthest from the defect are aligned with the perfect cell's. The O is the hydroxyl's, or at a vacancy the one within 4 Å whose level the vacancy changes most, up or down. It's compared with the O at the same site of the perfect film. A film's spectrum would be the mean over all its O. The initial-state shifts aren't corrected for the charged defect's periodic images or background. In, Ga and Zn count as bonded to O within 2.65, 2.35 and 2.5 Å, and to H within 2.45, 2.2 and 2.25, and H to O within 1.3.", "film's_making": "The film is modelled by 8 cubic, periodic and stoichiometric cells of 180 atoms, with no surface and no hydrogen of their own. A learned potential cooled each from a melt, at 10 K/ps from 1,900 to 700 K, at no pressure. r²SCAN relaxed the cells to zero pressure, though a cube keeps a shear stress of about 1 GPa, and aged them: it put a vacancy (neutral, and +2) or a proton at each O, or a hydride beside each metal atom, relaxed, undid that and relaxed again, and kept any form that was over 0.04 eV lower with no O–O or metal–metal bond. A wider search can still find lower ones. A sputtered or ALD film isn't made so, and its structure may differ.", "known_errors": "At three sites in r²SCAN with a whole hole, a 3×3×3 mesh in place of the four k-points changed the cross-section by 1% on average, and moved the edge and peaks by at most 0.1 eV, though a faint peak can come or go. No larger cell was tried, and no second code has repeated a spectrum.", "lab_check": "Six measured peaks of crystalline β-Ga₂O₃, In₂O₃ and Mg(OH)₂ were compared with our nearest ones. On the scale that we had fixed beforehand, from the highest peaks of ZnO and MgO, r²SCAN's with a whole hole were 1.0 eV off on average, or 30% of the peaks' spacing, which misses our bar of 15%. That matched different peaks of MgO, so after seeing the spectra we set the scale here on ZnO alone. On it the miss is 0.5 eV (15%) with a whole hole in either functional, which is no fresh test. Half a hole does as well on the oxides, but gives no separate first peak in the hydroxide. The heights weren't checked, and we found no measured spectrum of a film like these or of a defect.", "series": "O K edges: added H atoms in amorphous In–Ga oxide (In:Ga = 3:1)", "cell": {"name": "cell 5, site 76", "atoms_with_no_defect": "In54 Ga18 O108", "side_Å": 13.21, "film's_density_g/cm³": 6.51}, "charge": "+1", "hydrogen_is": "a hydroxyl", "atoms_within_4_Å_of_the_defect_or_described_below,_by_their_numbers_in_this_cell,_xyz_in_Å": "H 180: 0.00 0.00 0.00; O 177: -0.06 -0.47 -0.85; O 124: -0.55 1.80 0.35; Ga 68: -0.41 1.60 -1.51; O 88: 2.36 -0.33 0.57; In 50: 1.00 -1.52 1.83; In 9: 1.93 -0.76 -1.56; O 163: -2.63 -0.39 0.11; O 160: -0.11 0.13 2.66; In 3: -1.96 0.81 1.71; In 24: -1.65 -2.06 -0.73; O 76: 1.37 1.80 -1.90; O 121: 0.00 -2.92 0.49; O 171: -1.20 0.79 -2.97; Ga 59: 0.12 3.30 1.24; In 21: 3.06 1.58 1.16; O 99: 0.74 -1.69 -3.17; O 110: 1.88 3.31 0.80; O 128: 2.83 -2.56 -1.01; Ga 58: -3.73 0.02 -1.35; O 80: -1.29 3.22 -1.99; O 179: -2.94 -1.30 -2.37", "O": "atom 177", "is": "a hydroxyl's O", "neighbours_(and_how_many_O_each_metal_has)": "In at 2.13 Å (6 O), Ga at 2.20 Å (5 O), In at 2.25 Å (6 O); H at 0.974 Å", "from_the_defect_Å": 0.97, "in_the_perfect_film": "Ga at 2.02 Å (5 O), In at 2.08 Å (6 O), In at 2.14 Å (6 O), In at 2.64 Å (6 O)", "moved_from_there_Å": 0.15, "initial-state_shift_in_r²SCAN_eV": 1.13, "of_which_the_change_from_the_perfect_film_eV": 1.38, "absorption_in_the_perfect_film": {"cross-section_in_Mb_at_every_0.5_eV_from_528_eV": {"r²SCAN, whole hole": "0.00 0.00 0.00 0.00 0.01 0.05 0.13 0.30 0.60 0.88 0.90 0.88 0.88 0.72 0.47 0.36 0.41 0.50 0.53 0.54 0.54 0.53 0.62 0.77 0.87 0.85 0.78 0.70 0.57 0.50 0.46 0.43 0.41 0.41 0.38 0.35 0.35 0.32 0.28 0.27 0.29", "r²SCAN, half a hole": "0.00 0.00 0.00 0.01 0.04 0.10 0.19 0.36 0.63 0.85 0.97 1.05 1.03 0.77 0.50 0.45 0.51 0.58 0.59 0.59 0.55 0.59 0.72 0.87 0.96 0.98 0.99 0.90 0.76 0.66 0.57 0.52 0.51 0.48 0.46 0.45 0.41 0.35 0.33 0.34 0.34", "LAK, whole hole": "0.00 0.00 0.00 0.00 0.02 0.06 0.14 0.32 0.61 0.84 0.86 0.88 0.88 0.68 0.42 0.34 0.40 0.47 0.50 0.52 0.52 0.52 0.60 0.72 0.82 0.81 0.75 0.69 0.58 0.50 0.46 0.42 0.40 0.40 0.37 0.35 0.34 0.31 0.27 0.27 0.29"}, "peaks_in_eV_(and_Mb)": {"r²SCAN, whole hole": "532.7 (0.91), 540.1 (0.88)", "r²SCAN, half a hole": "533.7 (1.07), 537.2 (0.60), 540.8 (1.00)", "LAK, whole hole": "533.8 (0.90), 540.2 (0.83)"}, "edge_eV": {"r²SCAN, whole hole": 531.4, "r²SCAN, half a hole": 531.21, "LAK, whole hole": 531.35}, "mean_energy_eV": {"r²SCAN, whole hole": 538.61, "r²SCAN, half a hole": 538.75, "LAK, whole hole": 538.61}}, "absorption_with_the_defect": {"cross-section_in_Mb_at_every_0.5_eV_from_528_eV": {"r²SCAN, whole hole": "0.00 0.00 0.00 0.00 0.00 0.00 0.00 0.00 0.02 0.05 0.14 0.31 0.61 0.96 1.23 1.33 1.06 0.71 0.67 0.80 0.70 0.58 0.60 0.66 0.70 0.67 0.65 0.69 0.74 0.71 0.65 0.60 0.54 0.57 0.59 0.51 0.49 0.52 0.48 0.40 0.35", "r²SCAN, half a hole": "0.00 0.00 0.00 0.00 0.00 0.00 0.00 0.01 0.03 0.07 0.15 0.27 0.47 0.69 0.95 1.17 1.00 0.66 0.58 0.76 0.84 0.77 0.75 0.82 0.82 0.79 0.79 0.86 0.89 0.88 0.85 0.74 0.70 0.73 0.67 0.60 0.62 0.63 0.58 0.53 0.44", "LAK, whole hole": "0.00 0.00 0.00 0.00 0.00 0.00 0.00 0.00 0.01 0.05 0.13 0.28 0.57 0.95 1.27 1.33 1.05 0.74 0.67 0.78 0.67 0.55 0.55 0.60 0.66 0.65 0.62 0.66 0.70 0.70 0.65 0.62 0.57 0.55 0.58 0.54 0.49 0.50 0.49 0.41 0.35"}, "peaks_in_eV_(and_Mb)": {"r²SCAN, whole hole": "535.4 (1.33), 537.5 (0.80), 540.0 (0.70), 542.0 (0.74), 544.8 (0.59)", "r²SCAN, half a hole": "535.5 (1.17), 537.9 (0.84), 539.8 (0.83), 541.9 (0.89), 546.3 (0.64)", "LAK, whole hole": "535.3 (1.35), 537.5 (0.78), 540.1 (0.66), 542.2 (0.71)"}, "edge_eV": {"r²SCAN, whole hole": 533.37, "r²SCAN, half a hole": 533.42, "LAK, whole hole": 533.42}, "mean_energy_eV": {"r²SCAN, whole hole": 539.78, "r²SCAN, half a hole": 540.37, "LAK, whole hole": 539.8}}, "change_from_the_perfect_film_eV": {"edge": {"r²SCAN, whole hole": 1.97, "r²SCAN, half a hole": 2.21, "LAK, whole hole": 2.07}, "mean energy": {"r²SCAN, whole hole": 1.16, "r²SCAN, half a hole": 1.61, "LAK, whole hole": 1.19}}, "run_times": ["r²SCAN ground state, with core levels and field gradients, in VASP, 2 runs (180 to 181 atoms): 562 to 858 s each on 16 vCPUs (AMD EPYC, Intel Xeon).", "r²SCAN single point with a core hole, and its absorption at that density, in VASP, 2 runs (180 to 181 atoms): 3,146 to 3,904 s each on 16 vCPUs (AMD EPYC).", "r²SCAN single point with half a core hole, and its absorption at that density, in VASP, 2 runs (180 to 181 atoms): 1,828 to 4,015 s each on 16 vCPUs (AMD EPYC).", "LAK single point with a core hole, and its absorption at that density, in VASP, 2 runs (180 to 181 atoms): 3,211 to 3,377 s each on 16 vCPUs (AMD EPYC, Intel Xeon).", "LAK ground state, with core levels and field gradients, in VASP, 2 runs (180 to 181 atoms): 850 to 1,465 s each on 16 vCPUs (AMD EPYC, Intel Xeon)."]}